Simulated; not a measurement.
{"formula": "Zn2NiSeO6", "space_group": "C2/c", "property": "lattice thermal conductivity", "of": {"temperature_K": 300}, "method": {"name": "the phonons' Boltzmann equation with three-phonon, four-phonon and isotope scattering but none by spins, and wave-like tunnelling between branches, on forces from r²SCAN+U", "program": "The DFT code, phono3py 4.13 and FourPhonon 1.3, with our own scripts for the force constants", "known_error": "In our test of r²SCAN near 300 K on 44 crystals that are bonded in three dimensions, it lay typically 13% above single crystals' measured values and 50% above polycrystals', and one in ten was off by a factor of 2. None of those was a metal or a magnet, or held hydrogen."}, "notes": ["The conductivity is a mean over directions, for the perfect lattice as it is at 0 K, whether or not that survives to this temperature.", "The force constants were fitted to the forces in 70 randomly displaced supercells, with Born charges found by perturbation theory with PBEsol+U, on the crystal as relaxed in that, with a U of 6.2 eV on Ni.", "The forces are those of the ferromagnetic state that was calculated, at 0 K. Heat that the spins carry is left out, and so is their scattering of phonons. That scattering would lower the lattice's part, above all where the spins are disordered. In our test at 300 K, MnF₂, MnO and MnTe, and NiO and Fe₂O₃ with a U, came out at 0.7 to 1.4 times their measured conductivities, but Cr₂O₃ at 3.4 times.", "The strongest bonds set the cubic forces' share, which says little of a loosely held atom.", "The carriers' medians are weighted by the heat that each mode carries, and that of the free path needn't be the product of the other two. These medians follow whichever modes still carry the heat, so more scattering can raise them.", "Branches are counted from the lowest at each wavevector.", "The phonons' mesh has 350 wavevectors, and a listed mode's share of the heat is that of all its equivalent wavevectors together. The modes nearest Γ also stand for the longer waves that the mesh misses, so their shares, and those of the lowest frequencies, depend on the mesh.", "Tunnelling between branches is in the conductivity, and is left out of the shares of the heat and of the medians.", "The crystal is taken as perfectly ordered, and any mixing of its elements on one kind of site, as in a solid solution, would usually lower the conductivity, and greatly if their masses differ widely.", "The heat capacity and the diffusivity too are the vibrations' alone.", "Wavevectors q are in the reciprocal axes of the conventional cell.", "The remaining notes are on the crystal's structure and ground state.", "In our tests on oxides of divalent Mn or Ni, the gap in r²SCAN with a U was mostly too narrow, by up to 1.8 eV.", "r²SCAN+U can choose the wrong magnetic order, or give one to a crystal that really has none."], "caution": "The crystal's structure or ground state is in some doubt; see the notes after the results.", "structure": {"cell": {"a": 9.399, "b": 8.744, "c": 5.152, "beta": 96.38}, "sites": [["Zn", "8f", 0.1832, 0.0987, 0.2902], ["Ni", "4e", 0, 0.4155, 0.25], ["Se", "4e", 0, 0.76, 0.25], ["O", "8f", 0.1024, 0.2556, 0.061], ["O", "8f", 0.1089, 0.3994, 0.6245], ["O", "8f", 0.1202, 0.1017, 0.6419]], "relaxed_in": "r²SCAN+U (U = 2.4 eV on Ni)", "starting_structure": "a calculated one from the Alexandria database"}, "values": {"conductivity_W_per_m_K": 11, "conductivity_by_axis_W_per_m_K": {"a": 8.9, "b": 12, "c": 13}, "isotopically_pure_conductivity_W_per_m_K": 12, "conductivity_in_100_nm_grains_W_per_m_K": 5.5, "conductivity_by_axis_within_one_100_nm_grain_W_per_m_K": {"a": 3.8, "b": 5.7, "c": 7.0}, "frequency_below_which_heat_is_carried_in_100_nm_grains_cm-1": {"50%": 74, "90%": 177}, "percent_of_heat_by_the_lowest_three_branches_in_100_nm_grains": 73, "lattice_thermal_diffusivity_mm2_per_s": 3.9, "isochoric_heat_capacity_MJ_per_m3_K": 2.93, "heat_carriers": {"median_free_path_nm": 120, "median_speed_km_per_s": 3.4, "median_lifetime_ps": 26, "percent_of_heat_capacity_that_carries_half_the_heat": 0.43}, "frequency_below_which_heat_is_carried_cm-1": {"50%": 57, "90%": 118}, "percent_of_heat_by_frequency_cm-1": {"0 to 40": 26, "40 to 60": 27, "60 to 80": 23, "80 to 100": 11, "100 to 120": 4, "120 to 140": 2, "140 to 160": 2, "160 to 180": 1, "over 180": 5}, "percent_of_heat_by_branch": {"1": 31, "2": 33, "3": 23, "4": 3, "5": 1, "6": 1, "7 to 60": 8}, "modes_that_carry_the_most_heat": [{"branch": 3, "at": "q = (1/5, 0, 0)", "equivalent_wavevectors": 2, "frequency_cm-1": 46, "speed_km_per_s": 6.3, "lifetime_ps": 60, "percent_of_heat": 3.7}, {"branch": 3, "at": "q = (0, 1/5, 0)", "equivalent_wavevectors": 2, "frequency_cm-1": 54, "speed_km_per_s": 6.9, "lifetime_ps": 44, "percent_of_heat": 3.6}, {"branch": 2, "at": "q = (0, 1/5, 0)", "equivalent_wavevectors": 2, "frequency_cm-1": 30, "speed_km_per_s": 3.9, "lifetime_ps": 130, "percent_of_heat": 3.4}, {"branch": 1, "at": "q = (1/5, 1/5, 0)", "equivalent_wavevectors": 4, "frequency_cm-1": 34, "speed_km_per_s": 3.8, "lifetime_ps": 76, "percent_of_heat": 3.2}, {"branch": 3, "at": "q = (1/5, 1/5, 0)", "equivalent_wavevectors": 4, "frequency_cm-1": 63, "speed_km_per_s": 5.9, "lifetime_ps": 30, "percent_of_heat": 3.1}, {"branch": 2, "at": "q = (1/5, 1/5, 0)", "equivalent_wavevectors": 4, "frequency_cm-1": 38, "speed_km_per_s": 3.7, "lifetime_ps": 73, "percent_of_heat": 3.1}, {"branch": 2, "at": "q = (0, 0, 1/7)", "equivalent_wavevectors": 2, "frequency_cm-1": 36, "speed_km_per_s": 3.8, "lifetime_ps": 78, "percent_of_heat": 2.5}, {"branch": 3, "at": "q = (0, 0, 1/7)", "equivalent_wavevectors": 2, "frequency_cm-1": 67, "speed_km_per_s": 6.6, "lifetime_ps": 26, "percent_of_heat": 2.5}], "heat_capacity_weighted_anharmonic_linewidth_percent_of_frequency": 1.6, "cubic_forces_at_classical_thermal_displacements_percent_of_harmonic": 14, "four_phonon_percent_of_heat_carrying_phonons_scattering": 5, "tunnelling_percent_of_conductivity": 3}, "ground_state": {"method": "r²SCAN+U", "program": "dft", "energy_above_hull_meV_per_atom": 35, "magnetic_order": "ferromagnetic", "kind_of_order_is_decided_in_this_method": false}, "notes_on_the_results": {"notes": ["The conductivity would be 5% higher without four-phonon scattering, and unchanged in the relaxation-time approximation.", "Our own correction for the longest sound waves, which phono3py's mesh samples poorly, gives 19% of the conductivity.", "The grains' walls are taken to scatter every phonon. The conductivity in grains includes 0.35 W/(m K) of tunnelling, which was calculated again with the walls' scattering added to the modes' widths. The values by axis within one grain include tunnelling.", "By the fitted force constants, the lowest optical mode at Γ is 97 cm⁻¹, with 71% of its kinetic energy on Zn, 15% on Se and 11% on O; and the lowest mode of the waves that double the cell, at the zone-boundary point q = (1, 0, 0), is 59 cm⁻¹, moving the atoms mostly along b, with 33% of its kinetic energy on Zn, 25% on O, 24% on Se and 18% on Ni. A mode can be low because its atoms are heavy, so these shares needn't show which atom is held most loosely.", "A separate calculation of its harmonic spectrum, by frozen waves, found no imaginary mode at its own wavevectors.", "The remaining notes are on the crystal's structure and ground state.", "The magnetic order is undecided, since the lowest states are too close to rank with confidence.", "The gap depends on the order: in r²SCAN+U and on the same k-points, another state, with opposed spins and no net moment, has a gap that is 0.14 eV wider."]}, "run_times": {"this_property": ["Drawing of randomly displaced supercells: 2 s on 4 vCPUs (AMD EPYC).", "r²SCAN+U single point (100 atoms, 2×2×2 k-mesh, spin-polarised): 5 s on one H100 GPU.", "r²SCAN+U single point, 57 runs (spin-polarised): from 45 s (60 atoms, 2×2×2 k-mesh) to 17 min (100 atoms, 2×2×2 k-mesh) on 4 vCPUs, summing to 2.8 h.", "r²SCAN+U single point, 16 runs (spin-polarised): from 18 s (60 atoms, 2×2×2 k-mesh) to 50 s (100 atoms, 4 k-points) on 16 vCPUs, summing to 9.7 min.", "PBEsol+U single point, 2 runs (20 atoms, spin-polarised): 9 s (48 k-points) and 27 s (196 k-points) on 4 vCPUs.", "PBEsol+U relaxation, 2 runs (20 atoms, spin-polarised): 16 s (90 k-points, 2 steps) and 21 s (48 k-points, 6 steps) on 4 vCPUs.", "PBEsol+U single point with band energies, 2 runs (20 atoms, 196 k-points, spin-polarised): 25 s (bands at 10 k-points) and 75 s (bands at 80 k-points) on 4 vCPUs.", "PBEsol+U DFPT permittivity and Born charges with their ground state (20 atoms, 108 k-points, 800-point k-mesh for the field's response in a reduced basis, spin-polarised): 8.4 min on one H100 GPU.", "phono3py and FourPhonon, phonon Boltzmann transport with three-phonon scattering and randomly sampled four-phonon processes, after a fit of force constants to given forces (20 atoms, 350 three-phonon q-points): 7.1 min on 16 vCPUs (AMD EPYC).", "Together these used 16 vCPU-hours and 8.5 min of an H100."]}}